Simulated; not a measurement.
{"formula": "Pb2In3SbS8", "space_group": "R3m", "property": "electric field gradients and quadrupole couplings", "method": {"name": "r²SCAN+rVV10", "program": "dft", "known_error": "In our tests on 74 crystals, 83 quadrupole couplings of various elements lay typically 10% from the measured ones, and within 25% four times in five, though small ones can be far off."}, "notes": ["The gradients are for atoms at rest. Vzz is the tensor's principal value of largest size. A coupling is the size of eQVzz/h, for the isotope's tabulated quadrupole moment Q (Stone, IAEA, INDC(NDS)-0833, 2021). A site's number counts its element's sites in the structure's order.", "Spin–orbit coupling is left out, which can move the gradients at and beside Pb, In and Sb. In our tests it moved some heavy elements' by next to nothing, and Bi's in Bi₂Se₃ by over half.", "We haven't compared a gradient at Pb1 and Pb2 with measurement, so the known error doesn't cover it.", "The remaining notes are on the crystal's structure and ground state.", "Without spin–orbit coupling, a narrow gap in r²SCAN+rVV10 of a compound of Sb, Te, Hg or Tl can be too wide as well as too narrow."], "structure": {"cell": {"a": 7.628, "c": 22.421}, "sites": [["Pb", "3a", 0, 0, 0], ["Pb", "3a", 0, 0, 0.3574], ["In", "9b", 0.1643, 0.8357, 0.2035], ["Sb", "3a", 0, 0, 0.7537], ["S", "3a", 0, 0, 0.1435], ["S", "3a", 0, 0, 0.5908], ["S", "9b", 0.1631, 0.8369, 0.465], ["S", "9b", 0.1752, 0.8248, 0.939]], "relaxed_in": "r²SCAN+rVV10", "starting_structure": "a calculated one from the Alexandria database"}, "values": {"sites": {"Pb1": {"Vzz_1e21_V_per_m2": -9.92, "asymmetry": 0.0}, "Pb2": {"Vzz_1e21_V_per_m2": -15.0, "asymmetry": 0.0}, "In": {"Vzz_1e21_V_per_m2": -10.1, "asymmetry": 0.11, "isotope": "115In", "quadrupole_coupling_size_MHz": 189, "highest_NQR_line_MHz": 31.5}, "Sb": {"Vzz_1e21_V_per_m2": -21.0, "asymmetry": 0.0, "Vzz_axis": "along c", "isotope": "121Sb", "quadrupole_coupling_size_MHz": 276, "highest_NQR_line_MHz": 82.8}, "S1": {"Vzz_1e21_V_per_m2": -3.72, "asymmetry": 0.0, "isotope": "33S", "quadrupole_coupling_size_MHz": 6.23, "highest_NQR_line_MHz": 3.12}, "S2": {"Vzz_1e21_V_per_m2": -4.03, "asymmetry": 0.0, "isotope": "33S", "quadrupole_coupling_size_MHz": 6.76, "highest_NQR_line_MHz": 3.38}, "S3": {"Vzz_1e21_V_per_m2": 11.6, "asymmetry": 0.42, "isotope": "33S", "quadrupole_coupling_size_MHz": 19.5, "highest_NQR_line_MHz": 10.0}, "S4": {"Vzz_1e21_V_per_m2": 3.54, "asymmetry": 0.54, "isotope": "33S", "quadrupole_coupling_size_MHz": 5.94, "highest_NQR_line_MHz": 3.11}}}, "ground_state": {"method": "r²SCAN+rVV10", "program": "dft", "energy_above_hull_meV_per_atom": 84, "magnetic_order": "none"}, "notes_on_the_results": {"notes": ["By Löwdin's projections, Sb's p orbital along the axis of Vzz holds 1.01 electrons, and the two across it 0.72 each on average. These counts move charge from anions to cations, so they compare only between sites with like neighbours, and to about 0.03 electron. In our tests such counts followed large changes of a gradient, but not always those of about 10%."]}, "run_times": {"this_property": ["r²SCAN+rVV10 single point with electric field gradients (14 atoms, 100 k-points): 22 s on 4 vCPUs (AMD EPYC).", "r²SCAN+rVV10 single point (14 atoms, 100 k-points): 26 s on 4 vCPUs (AMD EPYC).", "Together these used 3.2 vCPU-minutes."]}}